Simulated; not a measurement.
{"formula": "IrV3O9", "space_group": "C2/c", "property": "point defect", "of": {"defect": "F on O's site", "site": ["O", "8f", 0.1026, 0.3922, 0.9095]}, "method": {"name": "r²SCAN supercell at one k-point, searched from several starting structures in PBEsol, corrected for its size, and set against HSE06's band edges", "program": "VASP 6.6.1, with our DFT code for the band edges and the permittivity, and pydefect 0.10.1 for the correction"}, "notes": ["F₂ and O₂ are taken as no richer than at 1000 K and 1 bar, and all else is at 0 K.", "Only the nearest neighbours are listed, so longer bonds may be left out."], "caution": "Some of these results are doubtful; see the notes after them.", "structure": {"cell": {"a": 14.072, "b": 6.981, "c": 10.053, "beta": 126}, "sites": [["Ir", "4c", 0.25, 0.25, 0], ["V", "4e", 0, 0.4746, 0.25], ["V", "8f", 0.1221, 0.1002, 0.1814], ["O", "4a", 0, 0, 0], ["O", "8f", 0.0732, 0.327, 0.1953], ["O", "8f", 0.1026, 0.3922, 0.9095], ["O", "8f", 0.1619, 0.0392, 0.8418], ["O", "8f", 0.2314, 0.1254, 0.1613]], "relaxed_in": "r²SCAN", "starting_structure": "a calculated one from the Alexandria database"}, "values": {"host_band_gap_eV": 1.67, "stable_charges": [1, 0], "further_charges_may_be_stable": true, "transition_levels": [{"charges": "+1/0", "above_valence_band_eV": 0.74, "below_conduction_band_eV": 0.92}], "formation_energy_with_fermi_level_at_valence_band_top_eV": {"+1": 0.26, "0": 1.0}, "formation_energy_with_fermi_level_in_mid_gap_eV": 1.0, "growth_for_these_energies": {"favours_the_defect": "most", "chemical_potentials_from_elements_at_0_K_eV": {"F": -2.76, "O": -1.4}, "in_equilibrium_with": ["solid V₂O₅ from our own calculations", "solid V₆O₁₃ from the Materials Project", "solid VOF₂ from our own calculations"]}, "unpaired_electrons": {"+1": 0, "0": 1}, "capture_of_a_carrier": {"charge_before": 1, "captures": "electron", "zero_phonon_line_eV": 0.92, "relaxation_energy_eV": 0.21, "mean_phonon_energy_meV": 59, "huang_rhys_factor": 3.5, "classical_barrier_to_nonradiative_capture_eV": 0.62, "emission_peak_if_radiative_eV": 0.72, "emission_width_at_300_K_eV": 0.29}}, "ground_state": {"method": "r²SCAN", "program": "our DFT code", "energy_above_hull_meV_per_atom": 4, "magnetic_order": "none"}, "notes_on_the_results": {"notes": ["Charges from +1 to −1 were calculated, in a supercell of 78 atoms whose images lie 10.1 Å apart. There, at one mean-value k-point, away from Γ, VASP relaxed twelve defect structures with PBEsol, and then, with r²SCAN, the best at each charge that the defect held. A relaxation stops, often at its first step in the second functional, once it is predicted to gain under 4 meV more in the first or 8 meV in the second, and that gain is counted. One that runs out of steps may have up to 50 meV left. The size correction (after Kumagai and Oba) uses a static permittivity of 10.7 to 13.1 by axis. Of three sites it is on the one that is lowest at a charge of +1, by 0.21 and 0.22 eV in PBEsol. Its other charges were started only there, and on another site its levels may differ. Of the five sites that O has, only three were calculated.", "Aligned by the mean electrostatic potential, HSE06's valence-band top lies 0.53 eV below r²SCAN's, and its conduction-band bottom 0.40 eV above r²SCAN's, whose gap is 0.73 eV with the supercell's settings. These values leave out spin–orbit coupling, which narrows the ground state's gap by 0.07 eV. Unless it is said below, a deep level stays put while those edges move, so its depth changes by that edge's shift.", "At a charge of +1, it has 1 V at 1.84 Å and 1 Ir at 2.10 Å, where O had 1 V at 1.67 Å and 1 Ir at 1.97 Å. At a charge of 0, with one unpaired electron and 47% of the atoms' spin on one V, it has 1 V at 1.86 Å and 1 Ir at 2.09 Å, where O had 1 V at 1.67 Å and 1 Ir at 1.97 Å.", "These energies put the crystal 4 meV per atom above its competing phases of other formulas, which is within the functional's error, so it is taken as level with them, which narrows the chemical potentials' range or fixes them.", "At a charge of +1 the defect can capture an electron from the conduction-band bottom, which frees 0.92 eV. The atoms then move, by 1.0 amu^½ Å in mass-weighted distance, and give 0.21 eV to phonons, so the emission peaks at 0.72 eV. Of that relaxation, 0.05 eV is the correction for the cell's size, mostly for the ions' polarisation beyond it. The motion and its forces are only those within the cell. By the forces that set off that motion, the phonons' mean energy is 59 meV, and so the Huang–Rhys factor is 3.5. That makes the band 0.26 eV wide at half its height in the cold, and 0.29 eV at 300 K. The two states' parabolas cross 0.62 eV up, which is the classical barrier to capture without light. Any error in HSE06's gap passes into these energies. Stiff modes rule the phonons' mean energy, so the Huang–Rhys factor is a lower bound. In our tests in GaN, this method's emission peaks were 0.15 to 0.9 eV too low.", "At a charge of −1 the extra electrons spread widely from each of the search's usual starting structures that settled in PBEsol, whose conduction band lies too low. So four distorted starting structures were relaxed again at a k-point where that band lies 0.07 eV higher. None gave a settled structure with those electrons localised in the gap. A DX centre isn't ruled out.", "The remaining notes are on the crystal's structure and ground state.", "In our tests on compounds of Rh, Ir, Pd, Pt or Au with oxygen or a halogen, so narrow a gap in r²SCAN was typically 45 to 65% narrower than HSE06's, which may itself be too wide."], "on_the_method": {"known_error": "Twenty donors' levels were 0.15 eV from measured ones on average, but the seven deeper than 0.1 eV were 0.4 off and the worst 1.4; formation energies were 0.5 eV off for Schottky and Frenkel pairs, nearly all in halides, and a like calculation of neutral oxygen vacancies was 0.8 eV off."}}, "run_times": {"this_property": ["Our DFT code, r²SCAN single point (26 atoms, 30 k-points): 15 s on 4 vCPUs (Intel Xeon).", "Our DFT code, HSE06 single point with band energies (26 atoms, 45 k-points, bands at 3 k-points): 7.9 min on 16 vCPUs (Intel Xeon).", "Our DFT code, r²SCAN single point with band energies (26 atoms, 60 k-points, bands at 4 k-points): 13 s on 16 vCPUs (Intel Xeon).", "Our DFT code, r²SCAN DFPT Γ-point phonons, permittivity and Born charges with their ground state (26 atoms, 60 k-points, further k-points of its own for the field's response): 5.2 min on 16 vCPUs (Intel Xeon).", "pydefect, finite-size charge corrections, 12 runs: 2 to 3 s each on 4 vCPUs (AMD EPYC), summing to 27 s.", "Its runs, timed or not, include those on the perfect crystal, and any on an element, but not those behind its hull of competing phases."]}}